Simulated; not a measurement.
{"formula": "Na4Ce3MnSe8", "space_group": "R-3m", "property": "plasma frequency and Fermi velocity", "method": {"name": "r²SCAN+rVV10", "program": "The DFT code and BoltzTraP2 26.3.1", "known_error": "In our tests on 28 metals, its plasma frequencies missed the measured ones by 13% in the median and were mostly too high, most of all in the magnets Fe and FeSn, at 1.7 and 2.6 times the measured."}, "notes": ["BoltzTraP2 interpolated the bands from 146 irreducible k-points. The sums over the Fermi surface are at 300 K, without spin–orbit coupling. The plasma frequency is Drude's, unscreened. All electrons are taken to have one mean free path λ, which isn't calculated. Correlations that make electrons heavier are left out.", "These are the figures of the magnetic order that is given, and can change much with that order.", "Where Ce's 4f states lie at the Fermi level, their correlation can make the real velocity and plasma frequency far lower.", "The remaining notes are on the crystal's structure and ground state.", "r²SCAN leaves the 4f electron of trivalent Ce at the Fermi level, which can make an insulator a metal. A partly filled 4f shell has several states in r²SCAN, and a calculation can end in one that is up to 0.1 eV per atom above the lowest.", "Without a U, r²SCAN+rVV10 can turn an insulating sulfide or selenide with moments into a metal, as r²SCAN did GaV₄S₈ in our tests, though most such metals had no gap in HSE06 either.", "r²SCAN+rVV10 can give a metal moments that are too large, or that the real one lacks, and can choose the wrong order."], "caution": "Some of these results are doubtful; see the notes after them.", "structure": {"cell": {"a": 8.341, "c": 20.536}, "sites": [["Na", "3a", 0, 0, 0], ["Na", "9e", 0.5, 0, 0], ["Ce", "9d", 0.5, 0, 0.5], ["Mn", "3b", 0, 0, 0.5], ["Se", "6c", 0, 0, 0.2473], ["Se", "18h", 0.1614, 0.8386, 0.577]], "relaxed_in": "r²SCAN+rVV10", "starting_structure": "a calculated one from the Alexandria database"}, "values": {"plasma_frequency_eV": 0.12, "rms_fermi_velocity_1e5_m_per_s": 0.1, "resistivity_times_mean_free_path_1e-16_ohm_m2": 453, "lowest_plasma_frequency_eV": 0.03, "highest_plasma_frequency_eV": 0.15, "resistivity_times_mean_free_path_along_best_axis_1e-16_ohm_m2": 317, "resistivity_times_mean_free_path_along_worst_axis_1e-16_ohm_m2": null, "spin_polarisation_of_current_percent": 100}, "ground_state": {"method": "r²SCAN+rVV10", "program": "dft", "energy_above_hull_meV_per_atom": 14, "magnetic_order": "ferromagnetic", "kind_of_order_is_decided_in_this_method": false}, "notes_on_the_results": {"notes": ["The plasma frequency is 0.15 eV in the ab plane and 0.03 along c, with a root mean square of 0.12.", "The resistivity times λ is 317 × 10⁻¹⁶ Ω m² in the ab plane and 3300 along c, with a harmonic mean of 453. A product of over 999 isn't given as a value, since it is only rough, and the k-mesh's noise can make it far too low.", "The mean plasma frequency is 0.12 eV for the majority spin and 0.00 eV for the minority spin, which add in squares. In these sums the two spins have 1.32 and 0.00 states per eV and atom. With one relaxation time, the current's spin polarisation is 100%, in favour of the majority spin.", "A plasma frequency under 0.2 eV may be mostly the k-mesh's noise.", "The remaining notes are on the crystal's structure and ground state.", "The magnetic order is undecided, since the lowest states are too close to rank with confidence.", "The ground state's Fermi level lies less than 0.1 eV below a gap of about 0.7 eV, with 1 hole between them for every 16 atoms."]}, "run_times": {"this_property": ["r²SCAN+rVV10 single point with band energies, 5 runs (16 atoms, 8×8×8 k-mesh, spin-polarised): from 4.8 min to 9.2 min (both of those: bands at 320 k-points) on 16 vCPUs, summing to 34 min.", "BoltzTraP2, band interpolation and Boltzmann transport, 3 runs (16 atoms, 5 bands): from 2 s (32 irreducible k-points) to 2 s (146 irreducible k-points) on 4 vCPUs, summing to 6 s.", "Together these used 9.1 vCPU-hours."]}}